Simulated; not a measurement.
{"formula": "K2Ca(CO3)2", "space_group": "R-3m", "property": "electric field gradients and quadrupole couplings", "method": {"name": "r²SCAN", "program": "dft", "known_error": "In our tests on 74 crystals, 83 quadrupole couplings of various elements lay typically 10% from the measured ones, and within 25% four times in five, though small ones can be far off."}, "notes": ["The gradients are for atoms at rest. Vzz is the tensor's principal value of largest size. A coupling is the size of eQVzz/h, for the isotope's tabulated quadrupole moment Q (Stone, IAEA, INDC(NDS)-0833, 2021).", "The remaining notes are on the crystal's structure and ground state.", "The gap in r²SCAN is typically 20 to 30% too narrow, by our tests."], "caution": "Some of these results are doubtful; see the notes after them.", "values": {"sites": {"K": {"Vzz_1e21_V_per_m2": 2.26, "asymmetry": 0.0, "Vzz_axis": "along c", "isotope": "39K", "quadrupole_coupling_size_MHz": 3.3, "highest_NQR_line_MHz": 1.65}, "Ca": {"Vzz_1e21_V_per_m2": 0.0}, "C": {"Vzz_1e21_V_per_m2": 3.12, "asymmetry": 0.0}, "O": {"Vzz_1e21_V_per_m2": 12.3, "asymmetry": 0.99, "isotope": "17O", "quadrupole_coupling_size_MHz": 7.6, "highest_NQR_line_MHz": 2.01}}}, "structure": {"cell": {"a": 5.381, "c": 17.994}, "sites": [["K", "6c", 0, 0, 0.2088], ["Ca", "3a", 0, 0, 0], ["C", "6c", 0, 0, 0.4125], ["O", "18h", 0.1382, 0.8618, 0.5871]], "relaxed_in": "r²SCAN", "starting_structure": "a measured one from the Crystallography Open Database"}, "ground_state": {"method": "r²SCAN", "program": "dft", "energy_above_hull_meV_per_atom": 0, "magnetic_order": "none"}, "notes_on_the_results": {"notes": ["At Ca, Vzz is under 0.005 in size, and is counted as zero.", "Where the asymmetry is near 1, Vzz's sign and axis say little."]}, "run_times": {"this_property": ["r²SCAN single point with electric field gradients (11 atoms, 245 k-points): 4 s on 4 vCPUs (AMD EPYC)."]}}